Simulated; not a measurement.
{"formula": "Mn5Fe", "space_group": "Cmmm", "property": "shifts of the vibrations at Γ with pressure", "method": {"name": "harmonic modes at Γ, from force constants by displacements in r²SCAN, in cells with 2% less and more volume, with the shape and atoms relaxed, in the same magnetic order", "program": "The DFT code, with our own scripts for the modes and their slopes", "known_error": "In our only test on a metal, Sb, the slope was nearly twice the measured one, while in 14 insulators without moments, half of 62 measured slopes, all under 10 cm⁻¹ per GPa, were met within 0.4."}, "notes": ["A Grüneisen parameter is −d ln ν/d ln V, and a slope is that times the frequency over the bulk modulus, both at zero pressure and 0 K.", "In our tests, two codes' Grüneisen parameters differed by up to 0.15 for lines above 170 cm⁻¹, and mostly by up to 0.4 for those from 90 to 150, and none under 90 was compared. For a line near 90 cm⁻¹ that pressure softens fast, they were −5.9 and −4.4.", "In our tests on 20 non-magnetic metals in r²SCAN, 1.5 times the k-points along each axis changed the highest line's Grüneisen parameter by 3% or less in 18, and by 10 and 14% in the other two.", "The magnetic order lowers the symmetry, and so splits some lines. Their means are given.", "The k-points can move a metal's low modes far: in our tests a denser mesh raised one by half in one metal, and made a large imaginary one real in another.", "The remaining notes are on the crystal's structure and ground state.", "r²SCAN puts the magnetic metals Cr, Fe and Co too low in energy beside many of their compounds, so one that has been made can seem unstable, most of all where that element is among its competing phases.", "r²SCAN can give a metal moments that are too large, or that the real one lacks, and can choose the wrong order.", "r²SCAN's large moments on Mn made several metals' volumes over 5% too large in our tests."], "caution": "Some of these results are doubtful; see the notes after them.", "values": {"highest_mode_slope_cm-1_per_GPa": 5.2, "highest_mode_gruneisen_parameter": 1.56, "least_gruneisen_parameter_of_modes_from_50_cm-1": 0.7, "modes": [{"frequency_cm-1": 126, "symmetry": "B3g", "allowed_in": "Raman", "gruneisen_parameter": 1.1, "slope_cm-1_per_GPa": 1.8, "kinetic_energy_and_motion": "Mn 100%"}, {"frequency_cm-1": 134, "symmetry": "B2u", "allowed_in": "infrared", "gruneisen_parameter": 1.1, "slope_cm-1_per_GPa": 1.7, "kinetic_energy_and_motion": "Mn 86%"}, {"frequency_cm-1": 136, "symmetry": "B1u", "allowed_in": "infrared", "gruneisen_parameter": 0.7, "slope_cm-1_per_GPa": 1.2, "kinetic_energy_and_motion": "Mn 67%, Fe 33%"}, {"frequency_cm-1": 162, "symmetry": "B1g", "allowed_in": "Raman", "gruneisen_parameter": 1.1, "slope_cm-1_per_GPa": 2.1, "kinetic_energy_and_motion": "Mn 100%"}, {"frequency_cm-1": 193, "symmetry": "B3u", "allowed_in": "infrared", "gruneisen_parameter": 0.9, "slope_cm-1_per_GPa": 2.1, "kinetic_energy_and_motion": "Mn 91%"}, {"frequency_cm-1": 198, "symmetry": "Ag", "allowed_in": "Raman", "gruneisen_parameter": 1.26, "slope_cm-1_per_GPa": 3.1, "kinetic_energy_and_motion": "Mn 100%"}, {"frequency_cm-1": 199, "symmetry": "B3u", "allowed_in": "infrared", "gruneisen_parameter": 1.05, "slope_cm-1_per_GPa": 2.5, "kinetic_energy_and_motion": "Mn 66%, Fe 34%"}, {"frequency_cm-1": 225, "symmetry": "B2u", "allowed_in": "infrared", "gruneisen_parameter": 1.06, "slope_cm-1_per_GPa": 2.9, "kinetic_energy_and_motion": "Mn 99%"}, {"frequency_cm-1": 227, "symmetry": "Ag", "allowed_in": "Raman", "gruneisen_parameter": 1.48, "slope_cm-1_per_GPa": 4.1, "kinetic_energy_and_motion": "Mn 100%"}, {"frequency_cm-1": 242, "symmetry": "B1g", "allowed_in": "Raman", "gruneisen_parameter": 1.1, "slope_cm-1_per_GPa": 3.3, "kinetic_energy_and_motion": "Mn 100%"}, {"frequency_cm-1": 248, "symmetry": "B1u", "allowed_in": "infrared", "gruneisen_parameter": 1.61, "slope_cm-1_per_GPa": 4.9, "kinetic_energy_and_motion": "Mn 68%, Fe 32%"}, {"frequency_cm-1": 252, "symmetry": "B3g", "allowed_in": "Raman", "gruneisen_parameter": 1.2, "slope_cm-1_per_GPa": 3.7, "kinetic_energy_and_motion": "Mn 100%"}, {"frequency_cm-1": 254, "symmetry": "B3u", "allowed_in": "infrared", "gruneisen_parameter": 1.23, "slope_cm-1_per_GPa": 3.8, "kinetic_energy_and_motion": "Mn 60%, Fe 40%"}, {"frequency_cm-1": 256, "symmetry": "B2u", "allowed_in": "infrared", "gruneisen_parameter": 1.23, "slope_cm-1_per_GPa": 3.9, "kinetic_energy_and_motion": "Fe 68%, Mn 32%"}, {"frequency_cm-1": 273, "symmetry": "B1u", "allowed_in": "infrared", "gruneisen_parameter": 1.56, "slope_cm-1_per_GPa": 5.2, "kinetic_energy_and_motion": "Mn 82%, Fe 18%"}], "bulk_modulus_GPa": 82, "percent_change_of_axes_for_1_percent_of_volume": {"a": 0.44, "b": 0.28, "c": 0.28}}, "structure": {"cell": {"a": 3.213, "b": 12.061, "c": 4.183}, "sites": [["Mn", "2a", 0, 0, 0], ["Mn", "4i", 0, 0.3357, 0], ["Mn", "4j", 0, 0.1633, 0.5], ["Fe", "2c", 0.5, 0, 0.5]], "relaxed_in": "r²SCAN", "starting_structure": "a calculated one from the Alexandria database"}, "ground_state": {"method": "r²SCAN", "program": "dft", "energy_above_hull_meV_per_atom": 35, "magnetic_order": "antiferromagnetic"}, "notes_on_the_results": {"notes": ["If it's really a metal, free electrons largely hide the infrared lines.", "A separate calculation of its harmonic spectrum, by frozen waves, found no imaginary mode at its own wavevectors.", "The remaining notes are on the crystal's structure and ground state.", "The crystal's relaxation moved far from the starting structure.", "In its magnetic order, a distortion shifts atoms by up to 0.04 Å, which is averaged out in the structure that is given."]}, "run_times": {"this_property": ["r²SCAN relaxation in a fixed cell, 8 runs (12 atoms, 576 k-points, spin-polarised): from 25 s (1 step) to 68 s (4 steps) on 16 vCPUs (AMD EPYC), summing to 6.0 min.", "r²SCAN finite-difference Γ-point phonons with their ground state, 3 runs (12 atoms, 576 k-points, spin-polarised): 47 to 79 min each on 16 vCPUs (Intel Xeon), summing to 3.3 h.", "Together these used 54 vCPU-hours."]}}